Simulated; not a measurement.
{"formula": "PrCrO4", "space_group": "I4_1/amd", "property": "lattice thermal conductivity", "of": {"temperature_K": 300}, "method": {"name": "harmonic phonons by finite displacements in r²SCAN+U", "program": "Our DFT code for the forces and phonopy 4.13 for the interpolation, with our own scripts for the force constants and sums", "known_error": "In our tests of r²SCAN, 11 of 136 crystals with a measured structure had an imaginary mode, and in 7 crystals whose lowest mode was at 20i to 73i cm⁻¹, VASP's lay within 9 cm⁻¹ of it."}, "notes": ["Our tests of these vibrations against measurement had no crystal with a partly filled 4f shell in the core.", "The remaining notes are on the crystal's structure and ground state.", "Pr is calculated as trivalent, with its 4f electrons held in the core, so their moment and levels are left out. Its PAW file is pslibrary's, regenerated with an added f projector that was set by agreement with VASP.", "Pr's filled 4f level can really lie above the anions' bands, and narrow the gap greatly.", "r²SCAN+U can choose the wrong magnetic order, or give one to a crystal that really has none."], "caution": "Some of these results are doubtful; see the notes after them.", "values": {"conductivity_W_per_m_K": null}, "structure": {"origin_choice": 2, "cell": {"a": 7.38, "c": 6.451}, "sites": [["Pr", "4a", 0, 0.75, 0.125], ["Cr", "4b", 0, 0.25, 0.375], ["O", "16h", 0, 0.074, 0.2056]], "relaxed_in": "r²SCAN+U (U = 1 eV on Cr)", "starting_structure": "a measured one from the Crystallography Open Database"}, "ground_state": {"method": "r²SCAN+U", "program": "our DFT code", "energy_above_hull_meV_per_atom": 1, "magnetic_order_without_4f_moments": "antiferromagnetic"}, "notes_on_the_results": {"notes": ["No conductivity was calculated, since the Boltzmann equation needs every phonon to be real.", "There are imaginary modes at 4 of the 4 wavevectors that were calculated. The lowest calculated mode is 93i cm⁻¹ at Γ. It has 100% of its kinetic energy on O, and moves the atoms mostly perpendicular to c. O moves furthest. So the crystal would distort at 0 K, unless zero-point motion prevents it. Heat can make such a structure stable, which harmonic phonons can't show.", "The remaining notes are on the crystal's structure and ground state.", "In our tests on oxides of tetravalent or pentavalent Cr, so narrow a gap in r²SCAN with a U was typically a quarter of HSE06's. So it may be several times too narrow, though the only one that we could set against measurement was too wide."]}, "run_times": {"this_property": ["Our DFT code, r²SCAN+U single point (12 atoms, 360 k-points, spin-polarised): 55 s on 4 vCPUs (AMD EPYC).", "Our DFT code, r²SCAN+U single point, 28 runs (spin-polarised): from 45 s (12 atoms, 360 k-points) to 2.2 min (24 atoms, 180 k-points) on 16 vCPUs (AMD EPYC), summing to 43 min.", "Our DFT code, PBEsol+U single point, 5 runs (12 atoms, spin-polarised): from 6 s (3×3×3 k-mesh, light settings) to 23 s (6×6×6 k-mesh) on 4 vCPUs (AMD EPYC), summing to 56 s.", "Our DFT code, PBEsol+U search for the lowest filling of the orbitals, 2 runs (12 atoms, 3×3×3 k-mesh, spin-polarised, light settings): 6 to 58 s each on 4 vCPUs (AMD EPYC).", "Our DFT code, PBEsol+U relaxation (12 atoms, 5×5×5 k-mesh, spin-polarised, 5 steps): 53 s on 4 vCPUs (AMD EPYC).", "Our DFT code, PBEsol+U single point with band energies (12 atoms, 6×6×6 k-mesh, bands at 95 k-points, spin-polarised): 17 s on 16 vCPUs (AMD EPYC).", "Our DFT code, PBEsol+U single point with band energies, 2 runs (12 atoms, 6×6×6 k-mesh, spin-polarised): 21 s (bands at 13 k-points) and 29 s (bands at 17 k-points) on 4 vCPUs (AMD EPYC).", "Our DFT code, PBEsol+U DFPT permittivity and Born charges with their ground state (12 atoms, 6×6×6 k-mesh, 6×6×6 k-mesh for the field's response in a reduced basis, 800-point k-mesh for the sum of the electric susceptibility, spin-polarised): 2.8 min on 16 vCPUs (AMD EPYC).", "phonopy, phonon spectrum and thermal properties from given force constants (12 atoms): 4 s on 4 vCPUs (AMD EPYC).", "phonopy, phonon density of states from given force constants (12 atoms): 3 s on 4 vCPUs (AMD EPYC).", "Together these used 13 vCPU-hours."]}}